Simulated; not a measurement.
{"formula": "LiZnP", "space_group": "F-43m", "property": "large polarons", "method": {"name": "r²SCAN, by Fröhlich's model and Feynman's solution of it, from the band masses, the Born charges and the vibrations at Γ", "program": "dft", "known_error": "In our tests on six simple semiconductors and halides, the electrons' coupling lay within 20% of the value that follows from measurements in five (listed by Devreese, arXiv:cond-mat/0004497) and was half of it in CuCl (whose measured phonon we took from memory), and holes, edges of d or f bands and compounds of Pb, Bi or Po weren't tested."}, "notes": ["Masses are in electron masses, at the polar phonons' energy from each band edge, and α is the Fröhlich coupling. The model leaves out short-range forces, which can trap a carrier whatever its α.", "The remaining notes are on the crystal's structure and ground state.", "The gap in r²SCAN is typically 20 to 30% too narrow, by our tests."], "caution": "The crystal's structure or ground state is in some doubt; see the notes after the results.", "values": {"electron_frohlich_coupling": 0.446, "electron_polaron_binding_meV": 20, "electron_polaron_mass_m_e": 0.35, "hole_frohlich_coupling": 0.51, "hole_polaron_binding_meV": 23, "hole_polaron_mass_m_e": 0.45, "mean_longitudinal_polar_phonon_meV": 45}, "structure": {"cell": {"a": 5.705}, "sites": [["Li", "4a", 0, 0, 0], ["Zn", "4b", 0.5, 0.5, 0.5], ["P", "4c", 0.25, 0.25, 0.25]], "relaxed_in": "r²SCAN", "starting_structure": "a measured one from the Crystallography Open Database"}, "ground_state": {"method": "r²SCAN", "program": "dft", "energy_above_hull_meV_per_atom": 0, "magnetic_order": "none"}, "notes_on_the_results": {"notes": ["ε∞ is 8.75 and ε₀ is 14.2, and 1/ε∞ − 1/ε₀, as a mean over directions, is 0.0437. The longitudinal polar modes that screen most lie between 32 and 53 meV.", "Electrons, at X: the conductivity mass is 0.32, and α uses ⟨√m⟩² = 0.34. Summed over the polar modes, α is 0.45, and with a mean phonon of 45 meV the length √(ħ/2mω) is 16.0 Å. The polaron is bound by 20.0 meV, and its mass is 0.35.", "Holes, at Γ: the conductivity mass is 0.41, and α uses ⟨√m⟩² = 0.44, over 3 bands. Summed over the polar modes, α is 0.51, and with a mean phonon of 45 meV the length √(ħ/2mω) is 13.9 Å. The polaron is bound by 22.9 meV, and its mass is 0.45. With the band's anisotropy, the coupling is taken to add to the polaron's mass as α = 0.57 would in a round band. By direction and band, the masses run from about 0.11 to 2.1 or more, so one mass stands for them only roughly.", "The remaining notes are on the crystal's structure and ground state.", "Learned potentials relaxed some other structures of this formula and put them higher, and DFT didn't calculate them, so one may still be lower."]}, "run_times": {"this_property": ["r²SCAN DFPT Γ-point phonons, permittivity and Born charges with their ground state (3 atoms, 7×7×7 k-mesh, further k-points of its own for the field's response): 7 s on 4 vCPUs (AMD EPYC 9R45).", "r²SCAN single point with band energies, 2 runs (3 atoms, 6×6×6 k-mesh): 3 s (bands at 49 k-points) and 7 s (bands at 56 k-points) on 4 vCPUs (Intel Xeon).", "Together these used 68 vCPU-seconds."]}}